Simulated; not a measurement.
{"material": "R-3m Bi(0001) on Pbcn Mo₂C(010)", "family": "joints between two conductors", "design": {"substrate": "Mo2C", "film": "Bi", "fit": 1}, "method": "One abrupt interface between two stoichiometric slabs in vacuum, at 0 K, with the film strained to the substrate. Indices are on the axes of each space group's standard setting. Each crystal was relaxed beforehand in r²SCAN+rVV10 in VASP. The learned potential PET-MAD ranked its faces and endings, and with D3 chose the arrangement, and but for magnetic metals and some other magnets set the film's thinning and inner displacements and each slab's far face, which DFT holds as they are. r²SCAN+rVV10 in our DFT code (PAW, 480 eV, dipole correction) relaxed up to 6 Å on each side of the interface, and the same atoms of each slab alone, for up to three pairs of endings. The values are those of the pair with the highest work of separation less the cost of its two cuts, which is the potential's less what the bare slabs gain in DFT.", "check_against_measurements": {"summary": "The works were compared with published values for 30 pairs. The 6 pairs of solid elements, whose values rest on estimated surface energies, were 0.27 J/m² off (root mean square), but the 24 of a metal on a carbide, nitride or boride, mostly measured as liquid drops and then raised by 28% (the median by which the solid metals' calculated surface energies exceed their liquids' measured surface tensions), were 1.3 J/m² too high on average, and their differences hardly beat predicting none (1.15 against 1.26 J/m²). The work functions of 41 faces, nearly all of elements, were 0.31 eV off, and 0.11 eV too low on average. Works between other compounds, and the distance, are unchecked. About a fifth of the library was added after this comparison: most of its magnets, ordered alloys and semimetals, every crystal of over 24 atoms, and those with Pr, Nd or a noble gas.", "properties": {"work of separation": {"bar": "missed, with an error in a change of 1.18 J/m², against a bar of 0.45 and 1.44 for predicting no change", "least_change_taken_as_resolved": "1.45 J/m²"}, "contact potential": {"bar": "missed, with an error in a change of 0.41 eV, against a bar of 0.30 and 0.82 for predicting no change", "least_change_taken_as_resolved": "0.45 eV"}}}, "warnings": ["Nothing tests how far the two crystals would react in time, or whether this interface could be grown. Other faces, endings or oxygen contents can give very different values."], "caution": "Some of these results are doubtful; see the notes after them.", "substrate": {"formula": "Mo2C", "space_group": "Pbcn", "lattice_lengths_A": [4.721, 6.046, 5.207], "face": "(010)", "cells_in_the_ending": 1, "outer_planes_before_relaxing": "Mo₂C, Mo₂C at 1.5 Å", "on_the_relaxed_bare_face": "each element's outermost atom lies at a depth of 0.0 Å for C and 0.2 Å for Mo", "bare_work_function_eV": 4.41}, "film": {"formula": "Bi", "space_group": "R-3m", "lattice_lengths_A": [4.524, 4.524, 12.052], "face": "(0001)", "cells_in_the_ending": 1, "outer_planes_before_relaxing": "Bi, Bi at 1.6 Å", "note": "The lattice lengths are the unstrained crystal's, and the bare levels the strained film's.", "bare_work_function_eV": 4.29}, "fit": "4 cells of Bi(0001) on 3 of Mo₂C(010), with [1-210] along [100], in 73.7 Å² and 96 atoms; the film is strained by +4.4% and −0.3% in the plane and −2.4% along its normal", "values": {"work_of_separation_J_per_m2": 2.0, "shortest_distance_across_A": 2.47, "contact_potential_eV": -0.13}, "standard_errors": {}, "definitions": {"work_of_separation_J_per_m2": "The energy to part the interface into two relaxed slabs, with the film still strained.", "shortest_distance_across_A": "The shortest distance between an atom of the substrate and one of the film.", "contact_potential_eV": "The film's work function less the substrate's, on the bare faces that join."}, "search": ["the learned potential PET-MAD, with D3's dispersion, relaxed 32 placings of 2 pairs of endings, and has a work of separation of 1.95 J/m² for this one", "Mo₂C ends, before relaxing and in one cell of its face, in Mo₂C, Mo₂C at 1.5 Å", "Bi ends, before relaxing and in one cell of its face, in Bi, Bi at 1.6 Å"], "other_endings": ["in the same DFT with Mo₂C ending in another arrangement of the same planes, which ranks 0.31 J/m² behind: contact potential +0.09 eV and work of separation 1.66 J/m², with a bare work function of 4.19 eV for Mo₂C and Bi–C nearest across (its joined cell's furthest atom, of Bi, moved 2.85 Å; less sure, for a rearranged joined cell)"], "bonding": "shortest distance across 2.47 Å (Bi–C, the film's atom first); contacts within 1.17 times their covalent radii and 0.7 Å of both atoms' shortest: Bi–C 2.7 per nm² at 2.47–2.51 Å, Bi–Mo 24.4 per nm² at 2.84–3.28 Å", "structure": {"cell_A": [[4.721, 0.0, 0.0], [0.0, 15.622, 0.0], [0.0, 0.0, 35.84]], "symbols": "Mo Mo C C Mo Mo Mo Mo C C Mo Mo Mo Mo C C Mo Mo Mo Mo C C Mo Mo Mo Mo C C Mo Mo Mo Mo C C Mo Mo Mo Mo C C Mo Mo Mo Mo C C Mo Mo Mo Mo C C Mo Mo Mo Mo C C Mo Mo Mo Mo C C Mo Mo Mo Mo C C Mo Mo Bi Bi Bi Bi Bi Bi Bi Bi Bi Bi Bi Bi Bi Bi Bi Bi Bi Bi Bi Bi Bi Bi Bi Bi", "substrate_atoms": 72, "positions_from_the_learned_potential_A": [[1.39, 4.79, 6.92], [3.34, 3.02, 6.91], [2.36, 1.3, 6.69], [0.0, 3.91, 8.22], [1.21, 2.19, 8.29], [3.51, 0.41, 8.29], [3.52, 3.01, 9.74], [1.2, 4.8, 9.74], [4.72, 1.3, 9.77], [2.36, 3.9, 11.28], [3.57, 0.41, 11.29], [1.15, 2.19, 11.29], [1.17, 4.8, 12.77], [3.56, 3.01, 12.77], [2.36, 1.3, 12.77], [4.72, 3.91, 14.26], [1.22, 2.19, 14.34], [3.48, 0.42, 14.35], [3.53, 3.02, 15.72], [1.19, 4.8, 15.72], [4.7, 1.29, 15.86], [2.35, 3.91, 17.26], [3.41, 0.38, 17.31], [1.27, 2.21, 17.22], [1.39, 10.0, 6.92], [3.34, 8.23, 6.91], [2.36, 6.51, 6.69], [0.0, 9.11, 8.22], [1.21, 7.4, 8.29], [3.51, 5.62, 8.29], [3.52, 8.22, 9.74], [1.2, 10.0, 9.74], [4.72, 6.51, 9.77], [2.36, 9.11, 11.28], [3.57, 5.62, 11.29], [1.15, 7.4, 11.29], [1.16, 10.01, 12.75], [3.57, 8.21, 12.75], [2.36, 6.51, 12.77], [0.0, 9.1, 14.24], [1.24, 7.39, 14.36], [3.5, 5.63, 14.34], [3.53, 8.23, 15.7], [1.23, 9.99, 15.67], [0.02, 6.53, 15.86], [2.42, 9.15, 17.22], [3.45, 5.61, 17.23], [1.32, 7.44, 17.3], [1.39, 15.2, 6.92], [3.34, 13.44, 6.91], [2.36, 11.72, 6.69], [0.0, 14.32, 8.22], [1.21, 12.61, 8.29], [3.51, 10.82, 8.29], [3.52, 13.43, 9.74], [1.2, 15.21, 9.74], [4.72, 11.72, 9.77], [2.36, 14.32, 11.28], [3.57, 10.82, 11.29], [1.15, 12.61, 11.29], [1.15, 15.22, 12.75], [3.56, 13.42, 12.75], [2.36, 11.72, 12.76], [4.72, 14.33, 14.24], [1.23, 12.61, 14.32], [3.5, 10.83, 14.32], [3.49, 13.45, 15.67], [1.19, 15.21, 15.7], [0.0, 11.72, 15.8], [2.3, 14.29, 17.21], [3.41, 10.9, 17.2], [1.32, 12.53, 17.2], [0.52, 11.02, 29.15], [2.88, 9.76, 27.59], [2.88, 12.42, 25.08], [0.46, 11.16, 23.56], [1.7, 13.03, 21.15], [3.87, 13.41, 18.97], [2.88, 7.12, 29.15], [0.52, 5.86, 27.59], [0.52, 8.52, 25.08], [2.87, 7.29, 23.49], [3.06, 10.32, 21.27], [0.83, 10.06, 19.04], [0.52, 3.21, 29.15], [2.88, 1.95, 27.59], [2.88, 4.61, 25.08], [0.51, 3.33, 23.51], [3.56, 7.46, 19.38], [1.06, 5.19, 19.17], [2.88, 14.93, 29.15], [0.52, 13.67, 27.59], [0.52, 0.71, 25.08], [2.85, 15.03, 23.5], [3.66, 2.66, 19.16], [1.14, 0.39, 19.39]], "relaxed_positions_A": [[1.39, 4.79, 6.92], [3.34, 3.02, 6.91], [2.36, 1.3, 6.69], [0.0, 3.91, 8.22], [1.21, 2.19, 8.29], [3.51, 0.41, 8.29], [3.52, 3.01, 9.74], [1.2, 4.8, 9.74], [4.72, 1.3, 9.77], [2.36, 3.9, 11.28], [3.57, 0.41, 11.29], [1.15, 2.19, 11.29], [1.17, 4.79, 12.77], [3.55, 3.02, 12.78], [2.36, 1.3, 12.77], [4.72, 3.91, 14.27], [1.21, 2.18, 14.33], [3.49, 0.41, 14.35], [3.52, 3.02, 15.74], [1.2, 4.8, 15.74], [4.68, 1.29, 15.87], [2.36, 3.91, 17.29], [3.41, 0.39, 17.35], [1.25, 2.21, 17.26], [1.39, 10.0, 6.92], [3.34, 8.23, 6.91], [2.36, 6.51, 6.69], [0.0, 9.11, 8.22], [1.21, 7.4, 8.29], [3.51, 5.62, 8.29], [3.52, 8.22, 9.74], [1.2, 10.0, 9.74], [4.72, 6.51, 9.77], [2.36, 9.11, 11.28], [3.57, 5.62, 11.29], [1.15, 7.4, 11.29], [1.16, 10.0, 12.76], [3.56, 8.22, 12.77], [2.36, 6.51, 12.77], [-0.0, 9.1, 14.26], [1.23, 7.4, 14.35], [3.51, 5.63, 14.33], [3.54, 8.22, 15.75], [1.21, 9.98, 15.71], [0.04, 6.52, 15.88], [2.41, 9.14, 17.27], [3.47, 5.6, 17.26], [1.31, 7.43, 17.35], [1.39, 15.2, 6.92], [3.34, 13.44, 6.91], [2.36, 11.72, 6.69], [0.0, 14.32, 8.22], [1.21, 12.61, 8.29], [3.51, 10.82, 8.29], [3.52, 13.43, 9.74], [1.2, 15.21, 9.74], [4.72, 11.72, 9.77], [2.36, 14.32, 11.28], [3.57, 10.82, 11.29], [1.15, 12.61, 11.29], [1.16, 15.21, 12.77], [3.56, 13.43, 12.77], [2.36, 11.72, 12.76], [4.72, 14.33, 14.25], [1.22, 12.61, 14.31], [3.49, 10.82, 14.32], [3.5, 13.45, 15.71], [1.17, 15.21, 15.74], [0.0, 11.72, 15.8], [2.3, 14.3, 17.27], [3.42, 10.9, 17.23], [1.3, 12.54, 17.23], [0.6, 10.99, 29.14], [2.95, 9.73, 27.58], [2.96, 12.39, 25.07], [0.54, 11.12, 23.54], [1.58, 13.03, 21.14], [3.83, 13.4, 18.99], [2.96, 7.08, 29.14], [0.59, 5.82, 27.58], [0.59, 8.48, 25.07], [2.95, 7.23, 23.45], [3.13, 10.37, 21.23], [0.86, 10.05, 19.02], [0.6, 3.18, 29.14], [2.95, 1.92, 27.58], [2.96, 4.58, 25.07], [0.6, 3.29, 23.47], [3.57, 7.38, 19.49], [1.04, 5.2, 19.25], [2.96, 14.89, 29.14], [0.59, 13.63, 27.58], [0.59, 0.67, 25.07], [2.93, 15.01, 23.47], [3.67, 2.65, 19.24], [1.16, 0.47, 19.5]], "largest_force_eV_per_A": 0.078}, "notes_on_the_results": {"warnings": ["Bi has few states at its Fermi level, which its faces, strain or doping can therefore move, and it's calculated without spin–orbit coupling.", "The joined cell has rearranged, moving an atom of Bi in Bi by 2.9 Å, and another search could end elsewhere.", "In the joined cell, through much of the slab of Bi, some distances between neighbours have changed by about 0.9 Å beyond any strain, so it may no longer have the structure that is named."]}, "run_times": ["structure search with the learned potential PET-MAD and D3 (96 atoms): 144 s on 16 vCPUs (AMD EPYC).", "r²SCAN+rVV10 relaxation of a slab in our DFT code, 5 runs (24 to 96 atoms): 79 to 748 s each on 16 vCPUs (Intel Xeon).", "r²SCAN+rVV10 single point of a slab in our DFT code, 2 runs (96 atoms): 189 to 234 s each on 60 vCPUs (AMD EPYC, Intel Xeon).", "r²SCAN+rVV10 single point of a slab in our DFT code, 3 runs (24 to 72 atoms): 62 to 343 s each on 16 vCPUs (Intel Xeon)."]}